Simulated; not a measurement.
{"what": "The passage of one B atom through monolayer h-BN with a 21.8° tilt boundary of pentagons and heptagons, with N–N bonds.", "series": ["Non-metal atoms through monolayer h-BN with a 21.8° tilt boundary of pentagons and heptagons, with N–N bonds (the atom changes)", "B atoms through openings in monolayer h-BN (the opening changes)"], "method": "Plane-wave PAW DFT in VASP 6.6.1, with Gaussian smearing of 0.01 eV, and a correction of the energy for the cell's dipole. Structures, and every value that names no other method, are from r²SCAN+rVV10 on Γ alone, at its own lattice constant. Structures, paths and vibrations are on quicker settings (450 eV, coarser grids and softer datasets), and the values under energies are single points at 500 eV. At each minimum and top the next lower total moment was tried too. So was the next higher, if the free guest and the empty sheet have that much, if moments were opposed, or if the gap for turning a spin was under 1.2 eV. Where a low-lying state had two or more unpaired electrons on separate atoms, one start with those opposed was tried as well. The values of HSE06+D3(BJ), rev-vdW-DF2, RPBE+D3(0) are single points at those structures, from r²SCAN+rVV10's lowest spin state and any of another total within 0.4 eV, and not their own minima or saddles. D3 is added by the library dftd3, with no three-body term. The periodic cell is neutral, with one guest, and the sheet free-standing, with no substrate or field. Spin is collinear, with no spin–orbit coupling. Energies are static, with no zero-point or thermal terms, except where they say so.", "search": "The learned potential PET-MAD-S 1.6 proposed the structures: it dropped the atom on up to ten spots of each face (or of one, where they're alike) and put it at 16 random places in the sheet, all within 2.3 Å of the defect's middle, and relaxed 6 ways through, of which 1 had its minima relaxed in DFT. The minima and tops given here were then relaxed in r²SCAN+rVV10, with every atom free and the cell fixed, by our own optimiser. A hop's images were roughly relaxed across it, each with a spring to its proposed place, and its saddle was then converged with no spring. A saddle's order was tested only in the guest's own vibrations. The atom was also dropped into the widest channel in r²SCAN+rVV10 itself, and straight over the potential's best landing if that lay within the sheet and no other drop had reached it. The path is the lowest over all those hops, which may be joined through copies by symmetry. Hops that looked far lower than the highest weren't climbed. No path was tried on which the atom stays behind in place of one of the sheet's, or carries one away, so a lower route may exist.", "lab_check": "This kind missed its only measured barrier: r²SCAN+rVV10 gives 4.2 eV for H through flat graphene, four times the 1.0 eV that one lab infers for it (Sun et al., arXiv:1912.09220), perhaps of another process. H's binding to graphene is within 3% of a value inferred from its lifetime on graphite, and Si's bond in graphene's vacancy within 4% of its imaged length. Six of seven observed sites or moments are right. The exception is H on h-BN, which is seen on B in a thin film, and here rests unbonded. Nothing is checked for the chalcogenides, or for a barrier at a defect.", "known_errors": "The search can miss a lower path or minimum. Two random cases that were searched again, harder and from another seed, gave the same within 1 meV, which is too few to say how often. The cell's size is still untested for atoms. The other functionals are at the main one's lattice constant, so part of their spread is strain. In graphene and h-BN, RPBE gains about 0.8 eV for each Å by which the sheet's bonds lengthen in all, which can be most of a low barrier, and rev-vdW-DF2 a third of that. ", "definitions": "A minimum counts if the guest has pulled none of the sheet's atoms from its place and lies within 3.1 Å of the defect's axis, or else only where no other was found. A landing is the lowest such one that an atom dropped from that side relaxed into, which can lie within the sheet, or any lower one on the paths at over 0.5 Å from the middle on that side, if the way from there has the same top. A barrier is the path's top over that landing, so it leaves out the energy to get away again afterwards. The binding energy is the free atom's and the empty sheet's, less that of the deepest minimum that counts, which needn't lie on the path. A height is over the sheet's middle plane, as that lies about the atom. ", "empty_sheet": {"cell": "B48N48", "lattice_constant_A": 2.498, "faces_are_alike": false, "widest_straight_channel_radius_to_the_nuclei_A": 1.57, "buckling_A": 2.19, "cell_moment_muB": 0, "gap_between_the_cells_levels_at_Γ_eV": {"r²SCAN+rVV10": 3.36, "HSE06+D3(BJ)": 4.17}, "about": "The cell holds two opposed boundaries, 9.7 Å apart. Its sides were relaxed beforehand in another program (our DFT code), and scaled to this lattice constant. The second boundary has the other element's like bonds, and the gap can be its."}, "free_atom_moment_muB": {"r²SCAN+rVV10": 1.0, "HSE06+D3(BJ)": 1.0, "rev-vdW-DF2": 1.0, "RPBE+D3(0)": 1.0}, "outcome": "A trap lies on the path, out of which the atom has to climb about 4.3 eV in r²SCAN+rVV10, more than the barrier from above. The highest hop stays outside the sheet, on one face, so the crossing itself is easier than the barrier. In r²SCAN+rVV10 the opening holds the atom 4.8 eV more tightly than the perfect sheet's face does, so getting away costs more than passing. The guest is one of the sheet's own elements, so it can fill an empty site, or change places with one of the sheet's atoms. Only its own passage was searched, and such an exchange may be far easier, so no rate is given.", "energies": {"barrier_from_above_eV": {"r²SCAN+rVV10": 1.02, "HSE06+D3(BJ)": 1.0, "rev-vdW-DF2": 0.87, "RPBE+D3(0)": 0.86}, "binding_energy_eV": {"r²SCAN+rVV10": 5.47, "HSE06+D3(BJ)": 5.28, "rev-vdW-DF2": 5.28, "RPBE+D3(0)": 5.25}, "top_over_the_free_atom_eV": {"r²SCAN+rVV10": -0.33, "HSE06+D3(BJ)": -0.28, "rev-vdW-DF2": -0.42, "RPBE+D3(0)": -0.37}, "top_over_the_deepest_minimum_eV": {"r²SCAN+rVV10": 5.14, "HSE06+D3(BJ)": 5.0, "rev-vdW-DF2": 4.85, "RPBE+D3(0)": 4.88}, "deepest_minimum_over_an_adatom_on_the_perfect_sheet_eV": {"r²SCAN+rVV10": -4.84, "HSE06+D3(BJ)": -4.68, "rev-vdW-DF2": -4.62, "RPBE+D3(0)": -4.68}, "top_over_an_adatom_on_the_perfect_sheet_eV": {"r²SCAN+rVV10": 0.31, "HSE06+D3(BJ)": 0.32, "rev-vdW-DF2": 0.23, "RPBE+D3(0)": 0.2}}, "the_guest's_vibrations_per_cm": {"about": "Harmonic, and negative where imaginary. The sheet is held still, so the top's lowest, which is taken as the one along the path, can be real. Those under about 100, or 200 for H, are within the noise.", "at_the_landing_from_above": [260, 650, 942], "at_the_top": [-165, 197, 364]}, "what_zero_point_energy_would_add_to_the_barrier_eV": -0.08, "landing_from_above": {"height_A": 1.42, "nearest_neighbours_A": {"N": [1.43], "B": [1.63]}, "moment_in_the_guest's_paw_sphere_muB": 0.35, "guest_bader_charge_e": 0.72, "largest_move_of_a_sheet_atom_A": 1.62, "sheet_bonds_opened": ["B–N from 1.48 to 2.46 Å"], "cell_moment_muB": {"r²SCAN+rVV10": 1.0, "HSE06+D3(BJ)": 1.0, "rev-vdW-DF2": 1.0, "RPBE+D3(0)": 1.0}, "gap_between_the_cells_levels_at_Γ_eV": {"r²SCAN+rVV10": 1.9, "HSE06+D3(BJ)": 2.68}}, "landing_from_below": {"height_A": -1.32, "nearest_neighbours_A": {"N": [1.42], "B": [1.62]}, "moment_in_the_guest's_paw_sphere_muB": 0.35, "guest_bader_charge_e": 0.44, "largest_move_of_a_sheet_atom_A": 1.18, "sheet_bonds_opened": ["B–N from 1.48 to 2.47 Å"], "cell_moment_muB": {"r²SCAN+rVV10": 1.0, "HSE06+D3(BJ)": 1.0, "rev-vdW-DF2": 1.0, "RPBE+D3(0)": 1.0}, "gap_between_the_cells_levels_at_Γ_eV": {"r²SCAN+rVV10": 2.07, "HSE06+D3(BJ)": 2.72}}, "deepest_minimum": {"height_A": 1.17, "nearest_neighbours_A": {"N": [1.41, 1.41]}, "moment_in_the_guest's_paw_sphere_muB": 0.39, "guest_bader_charge_e": 1.58, "largest_move_of_a_sheet_atom_A": 2.79, "sheet_bonds_opened": ["N–N from 1.43 to 2.41 Å"], "cell_moment_muB": {"r²SCAN+rVV10": 1.0, "HSE06+D3(BJ)": 1.0, "rev-vdW-DF2": 1.0, "RPBE+D3(0)": 1.0}, "gap_between_the_cells_levels_at_Γ_eV": {"r²SCAN+rVV10": 2.74, "HSE06+D3(BJ)": 3.38}}, "top_of_the_path": {"height_A": 1.96, "nearest_neighbours_A": {"B": [1.86]}, "moment_in_the_guest's_paw_sphere_muB": 0.33, "guest_bader_charge_e": -0.01, "largest_move_of_a_sheet_atom_A": 0.27, "cell_moment_muB": {"r²SCAN+rVV10": 1.0, "HSE06+D3(BJ)": 1.0, "rev-vdW-DF2": 1.0, "RPBE+D3(0)": 1.0}, "gap_between_the_cells_levels_at_Γ_eV": {"r²SCAN+rVV10": 1.54, "HSE06+D3(BJ)": 2.22}, "energy_of_deforming_the_sheet_alone_eV": 0.39}, "path": {"about": "From above to below, in r²SCAN+rVV10 on the quicker settings. Energies count from the landing from above, and the images' include the smearing's entropy. Images are only roughly relaxed, on springs, and can lie a few per cent over a saddle. Of two humps in a hop that mirror each other only one was climbed.", "steps": [{"minimum_eV": 0.0, "height_A": 1.42, "nearest_neighbours_A": {"N": [1.43], "B": [1.63]}}, {"hop": "climbed", "top_eV": 1.01, "images_height_A": [1.42, 1.44, 1.6, 1.68, 1.67, 1.75, 1.96, 1.74, 1.56, 1.35], "images_eV": [0.0, 0.25, 0.77, 0.7, 0.56, 0.83, 1.01, 0.78, 0.5, 0.3], "images_cell_moment_muB": [1.0, 1.0, 1.0, 1.0, 1.0, 1.0, 1.0, 1.0, 1.0, 1.0], "its_dips_relaxed": [{"minimum_eV": 0.48, "height_A": 1.6, "nearest_neighbours_A": {"N": [1.58], "B": [1.74]}}]}, {"minimum_eV": 0.3, "height_A": 1.35, "nearest_neighbours_A": {"N": [1.65, 1.72], "B": [1.75]}}, {"hop": "it gave no reliable top, but its images lie well under the highest hop's", "highest_image_eV": 0.52}, {"minimum_eV": -4.17, "height_A": 1.17, "nearest_neighbours_A": {"N": [1.41, 1.41]}}, {"hop": "it gave no reliable top, but its images lie well under the highest hop's", "highest_image_eV": -1.74}, {"minimum_eV": -3.01, "height_A": 0.01, "nearest_neighbours_A": {"N": [1.43, 1.48, 1.52]}}, {"hop": "climbed", "top_eV": -1.61, "images_height_A": [0.01, -0.35, -0.19, -0.57, -0.88, -0.89, -1.17], "images_eV": [-3.01, -1.61, -2.36, -3.16, -3.86, -3.83, -4.17], "images_cell_moment_muB": [1.0, 1.0, 1.0, 1.0, 1.0, 1.0, 1.0]}, {"minimum_eV": -4.17, "height_A": -1.17, "nearest_neighbours_A": {"N": [1.41, 1.41]}}, {"hop": "it gave no reliable top, but its images lie well under the highest hop's", "highest_image_eV": 0.16}, {"minimum_eV": -0.65, "height_A": -1.32, "nearest_neighbours_A": {"N": [1.42], "B": [1.62]}}], "crosses_this_far_from_the_axis_A": 1.0}, "structures": {"about": "Cartesian positions in Å, from r²SCAN+rVV10, of the guest and then of 30 of the sheet's atoms about its way.", "cell": [[13.247, 0.0, 0.0], [0.0, 19.329, 0.0], [0.0, 0.0, 14.0]], "empty": ["N -3.32 2.40 -0.70", "B -2.83 1.11 -0.95", "B -5.09 0.00 -0.81", "N -1.46 0.72 -0.90", "N 0.97 1.36 -0.64", "B -0.44 1.68 -0.65", "B -0.01 4.13 -0.19", "N -0.94 3.06 -0.45", "B -2.35 3.40 -0.41", "N 1.41 3.85 -0.25", "B 1.87 2.52 -0.55", "B 3.79 -1.11 -0.94", "B -2.35 -3.40 -0.41", "N -2.83 -4.72 -0.07", "B -4.75 -2.52 -0.54", "N 3.30 2.40 -0.70", "N -0.94 -3.06 -0.45", "N 2.93 0.00 -1.08", "B 3.79 1.11 -0.95", "B -0.01 -4.13 -0.19", "N -1.46 -0.72 -0.90", "B -0.44 -1.68 -0.65", "N 0.97 -1.36 -0.64", "B 1.53 0.00 -0.81", "N 1.41 -3.85 -0.25", "B 1.87 -2.52 -0.54", "N 3.30 -2.40 -0.70", "N -3.32 -2.40 -0.70", "B -2.83 -1.11 -0.95", "N -3.70 0.00 -1.08"], "landing_from_above": ["B 1.09 -1.40 1.60", "N -3.35 2.36 -1.03", "B -2.87 1.05 -1.15", "B -5.11 -0.04 -0.78", "N -1.48 0.68 -1.07", "N 0.94 1.44 -0.75", "B -0.48 1.69 -0.92", "B -0.02 4.17 -0.79", "N -0.96 3.07 -0.92", "B -2.38 3.40 -0.87", "N 1.39 3.91 -0.88", "B 1.86 2.56 -0.87", "B 3.76 -1.03 0.28", "B -2.32 -3.35 -0.04", "N -2.80 -4.68 0.24", "B -4.74 -2.52 -0.30", "N 3.28 2.35 -0.87", "N -0.91 -2.95 0.11", "N 2.85 0.04 -0.04", "B 3.73 1.06 -0.52", "B 0.03 -4.04 0.43", "N -1.47 -0.76 -0.99", "B -0.57 -1.51 -0.16", "N 0.53 -0.78 0.44", "B 1.42 0.21 -0.16", "N 1.46 -3.84 0.65", "B 2.05 -2.61 1.06", "N 3.42 -2.32 0.73", "N -3.31 -2.40 -0.47", "B -2.85 -1.16 -0.95", "N -3.73 -0.07 -1.17"], "landing_from_below": ["B 1.04 -0.78 -2.55", "N -3.30 2.40 -0.68", "B -2.80 1.11 -0.95", "B -5.08 0.00 -0.68", "N -1.41 0.73 -1.09", "N 1.01 1.64 -1.10", "B -0.42 1.79 -0.95", "B 0.00 4.19 -0.24", "N -0.93 3.13 -0.58", "B -2.34 3.44 -0.44", "N 1.43 3.95 -0.26", "B 1.92 2.68 -0.67", "B 3.74 -1.10 -1.19", "B -2.38 -3.45 -0.43", "N -2.86 -4.74 -0.03", "B -4.76 -2.51 -0.47", "N 3.34 2.45 -0.68", "N -0.98 -3.17 -0.63", "N 2.95 0.10 -1.34", "B 3.81 1.15 -0.91", "B -0.03 -4.23 -0.40", "N -1.41 -0.75 -1.04", "B -0.49 -1.88 -1.11", "N 0.84 -1.89 -1.69", "B 1.59 0.46 -1.67", "N 1.39 -4.00 -0.56", "B 1.85 -2.78 -1.15", "N 3.28 -2.46 -1.13", "N -3.33 -2.39 -0.64", "B -2.81 -1.11 -0.90", "N -3.67 0.00 -0.95"], "deepest_minimum": ["B -0.93 -0.01 2.36", "N -3.31 2.38 0.74", "B -2.82 1.20 1.35", "B -5.01 0.00 0.90", "N -1.45 1.20 1.85", "N 0.91 1.41 0.91", "B -0.47 1.92 1.08", "B 0.00 4.17 0.15", "N -0.94 3.15 0.50", "B -2.36 3.42 0.42", "N 1.40 3.87 0.26", "B 1.85 2.54 0.65", "B 3.77 -1.11 0.98", "B -2.36 -3.42 0.39", "N -2.84 -4.70 -0.06", "B -4.73 -2.50 0.50", "N 3.29 2.40 0.75", "N -0.94 -3.15 0.46", "N 2.90 0.00 1.16", "B 3.77 1.10 0.99", "B 0.00 -4.16 0.11", "N -1.45 -1.21 1.84", "B -0.46 -1.92 1.06", "N 0.91 -1.42 0.89", "B 1.47 0.00 1.05", "N 1.40 -3.86 0.23", "B 1.85 -2.54 0.62", "N 3.29 -2.40 0.72", "N -3.31 -2.38 0.72", "B -2.82 -1.21 1.34", "N -3.62 0.00 1.36"], "top_of_the_path": ["B -0.43 -0.91 1.31", "N -3.33 2.41 -0.79", "B -2.84 1.12 -0.98", "B -5.09 0.00 -0.79", "N -1.46 0.73 -0.91", "N 0.97 1.37 -0.69", "B -0.44 1.70 -0.70", "B -0.01 4.15 -0.26", "N -0.94 3.08 -0.53", "B -2.35 3.42 -0.50", "N 1.41 3.87 -0.32", "B 1.88 2.53 -0.60", "B 3.79 -1.11 -0.94", "B -2.35 -3.42 -0.36", "N -2.83 -4.74 -0.07", "B -4.75 -2.52 -0.47", "N 3.30 2.40 -0.76", "N -0.94 -3.09 -0.41", "N 2.93 0.00 -1.11", "B 3.79 1.11 -0.98", "B -0.01 -4.14 -0.16", "N -1.46 -0.69 -0.81", "B -0.45 -1.68 -0.39", "N 0.98 -1.34 -0.58", "B 1.54 0.01 -0.81", "N 1.41 -3.85 -0.17", "B 1.88 -2.52 -0.48", "N 3.30 -2.39 -0.66", "N -3.32 -2.38 -0.58", "B -2.84 -1.10 -0.85", "N -3.70 0.00 -1.05"]}, "run_times": ["r²SCAN+rVV10 relaxations of the perfect sheet's unit in VASP, at eight lattice constants (2 atoms): 412 s on 8 vCPUs (AMD EPYC).", "r²SCAN+rVV10 relaxation in VASP, with any trials of other spin states, 14 runs (96 to 97 atoms): 945 to 12,872 s each on 16 vCPUs (AMD EPYC, Intel Xeon).", "a search for resting places and paths, by the learned potential PET-MAD-S 1.6 (97 atoms): 2,164 s on 8 vCPUs (Intel Xeon).", "r²SCAN+rVV10 relaxation of one image across its path, in VASP, 92 runs (97 atoms): 838 to 7,229 s each on 16 vCPUs (AMD EPYC, Intel Xeon).", "r²SCAN+rVV10 search for a saddle in VASP, which didn't settle, 8 runs (97 atoms): 3,900 to 25,587 s each on 16 vCPUs (AMD EPYC, Intel Xeon).", "r²SCAN+rVV10 search for a saddle in VASP, with the guest's vibrations and any trials of other spin states there, 2 runs (97 atoms): 8,524 to 13,889 s each on 16 vCPUs (AMD EPYC, Intel Xeon).", "single points in VASP, with any trials of other spin states, by r²SCAN+rVV10, rev-vdW-DF2, RPBE+D3(0), 5 runs (96 to 97 atoms): 620 to 2,918 s each on 16 vCPUs (AMD EPYC, Intel Xeon).", "single points in VASP, with any trials of other spin states, by r²SCAN+rVV10, HSE06+D3(BJ), 5 runs (96 to 97 atoms): 684 to 2,071 s each on 32 vCPUs (AMD EPYC).", "single points in VASP, with any trials of other spin states, by r²SCAN+rVV10 (96 atoms): 277 s on 16 vCPUs (Intel Xeon).", "the guest's vibrations by finite differences, in r²SCAN+rVV10, in VASP (97 atoms): 1,469 s on 16 vCPUs (Intel Xeon).", "single points in VASP, with any trials of other spin states, by r²SCAN+rVV10, rev-vdW-DF2, RPBE+D3(0) (1 atoms): 423 s on 8 vCPUs (AMD EPYC).", "single points in VASP, with any trials of other spin states, by r²SCAN+rVV10, HSE06+D3(BJ) (1 atoms): 371 s on 8 vCPUs (AMD EPYC).", "single points in VASP, with any trials of other spin states, by r²SCAN+rVV10 (1 atoms): 112 s on 8 vCPUs (AMD EPYC)."]}